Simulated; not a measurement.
{"material": "amorphous SiO₂/largely crystalline HfO₂ with an oxide layer of 75% Pa and 25% In", "family": "dipole layers between amorphous silica and largely crystalline hafnia", "design": {"dopant": "In", "codopant": "Pa", "share": 75}, "added_cations_1e14_per_cm2": {"In": 1.81, "Pa": 5.44}, "method": "Learned potentials made this structure. NEP89 quenched the two films, and PET-MAD relaxed them, and then, with every mass set to 25 u, melted the middle of the stack at 5000 K, held it at 3200 K for 4.5 ps, cooled it to 1400 K in 9 ps and then to 100 K, and relaxed it. r²SCAN at 500 eV (PAW, Γ point, dipole correction) then relaxed it for up to 12 steps, towards 0.12 eV/Å. Atoms tagged 0 stayed where the potentials put them, and those tagged 2 moved as one body. The undoped stacks' and crystalline oxides' values were calculated beforehand in the DFT code, with the same PAW files. A threshold shift is the vacuum step of a blank, which is the same stack with a layer of HfO₂, less this stack's.", "check_against_measurements": "This method missed its check: for six elements, differences between mean shifts were 0.32 V off, where 0.25 was allowed and predicting no change gives 0.44. That supports a large change's direction, and not its size. The other quantities are unchecked. No measured shift was compared for In. No measured shift was compared for Pa.", "limits": "There is no silicon channel, gate metal or fixed charge, and the layer was put at the interface by hand. The potentials have no explicit long-range electrostatics. PET-MAD's energies favour large dipoles more than r²SCAN's do, so it probably exaggerates differences between layers. The slab's free faces can set its gap. The melt's height is fixed by an assumed volume for each oxide, which the added thickness mostly repeats.", "note": "This is one small glass. Its step scatters from glass to glass by 0.6 to 1.2 V, depending on the layer, so only the mean of many is a prediction. A state's shares are as the DFT code divides it among the atoms, and another division would give other shares.", "zero_of_the_shifts": "The blank only adds HfO₂ to HfO₂, which should shift nothing, yet its vacuum step lies 0.26 ± 0.05 V from that of the stack with no layer, for an unknown cause. So the zero of these shifts is unsure by about that much, and those from the blank were mostly more negative than the measured ones. This layer's mean shift is negative from the blank and positive from the stack with no layer, so the calculation doesn't show which way it moves a threshold.", "threshold_shift_of_all_cells_V": {"mean": -0.176, "standard_error": 0.06, "cells": 127, "mean_from_the_stack_with_no_layer": 0.085}, "r2SCAN": {"vacuum_step_hafnia_less_silica_eV": -1.562, "slab_gap_eV": 2.661, "highest_filled_state_shares": {"O": 0.93, "Si": 0.0, "Hf": 0.05, "Pa": 0.02, "In": 0.0}, "lowest_empty_state_shares": {"O": 0.11, "Si": 0.0, "Hf": 0.01, "Pa": 0.88, "In": 0.0}, "threshold_shift_V": -0.031, "largest_force_left_eV_per_angstrom": 0.109, "dopants": {"In": {"effective_coordination_number": 4.17, "oxygen_bond_angstrom": 2.081, "share_of_its_oxygens_on_Si": 0.75, "share_of_its_oxygens_on_Hf": 0.0}, "Pa": {"effective_coordination_number": 5.4, "oxygen_bond_angstrom": 2.185, "share_of_its_oxygens_on_Si": 0.31, "share_of_its_oxygens_on_Hf": 0.58}}, "Si_O_Si_bridges": 40, "oxygens_on_one_Si": 16, "O_O_bonds": 0}, "structure_from_the_learned_potentials": {"cell_angstrom": [10.5, 10.5, 30.0], "elements": "O O O Si O Si O Si O O O Si Si O Si O Si O O Si O O O Si Si O O O Si Si O Si O Si O Si O Si O Si O O Si O Si O O O O Si O O O O O O O O O O Si O Si O Si O O O O O Si O O O O O Hf O Hf Hf Hf Hf O O O O Hf O O Hf O O Hf O O Hf O O Hf O O O Hf O O O O Hf O Hf Hf O O O Hf O Hf O Hf O Hf O O Hf O O O O O O O O O O Hf Hf O Hf O Hf O O Hf O O O Pa Pa O O Pa O O O Pa Pa O O O O O O O O O In In O Pa O", "tags": "00010110010111000001011011011100011010101001101101001010110000110101000111112111221121212222221222112111212122122211121211122221211211212212211211111111111111111111111111", "positions_angstrom": [[5.747, 2.725, 7.798], [1.735, 3.892, 5.829], [0.318, 4.396, 7.975], [6.359, 2.975, 9.27], [6.294, 5.914, 7.658], [3.696, 4.04, 10.746], [10.381, 3.852, 10.457], [0.259, 4.372, 6.348], [9.318, 0.576, 5.567], [0.982, 5.787, 14.699], [5.131, 6.697, 5.562], [8.066, 7.96, 15.316], [0.975, 4.493, 9.47], [3.553, 8.336, 14.313], [8.843, 1.992, 6.227], [10.344, 5.91, 5.945], [7.461, 5.685, 8.76], [9.013, 8.357, 6.207], [1.593, 8.544, 7.931], [6.834, 9.471, 12.857], [6.5, 4.325, 5.607], [7.667, 0.027, 11.932], [8.84, 7.221, 11.695], [5.953, 2.95, 6.208], [2.504, 6.725, 10.746], [6.42, 8.164, 11.986], [3.918, 0.04, 8.794], [2.982, 0.359, 13.997], [10.158, 3.277, 11.986], [3.251, 8.829, 8.737], [9.634, 3.344, 5.738], [9.035, 6.769, 6.409], [1.346, 0.962, 8.6], [8.252, 1.222, 11.002], [1.828, 6.891, 12.184], [6.416, 5.857, 6.028], [0.241, 8.77, 13.807], [2.049, 9.017, 6.449], [7.026, 1.714, 10.025], [10.226, 0.905, 8.63], [6.996, 6.548, 10.007], [4.352, 7.884, 7.9], [3.193, 3.701, 6.557], [1.37, 6.054, 9.76], [5.223, 3.067, 15.957], [0.735, 9.336, 5.591], [3.034, 8.169, 10.185], [6.072, 2.988, 14.566], [9.304, 1.963, 7.796], [4.158, 9.831, 14.433], [8.743, 6.346, 7.982], [9.842, 10.011, 7.904], [8.75, 2.441, 11.944], [4.4, 3.028, 5.644], [8.931, 0.96, 14.846], [3.531, 5.275, 7.038], [5.106, 3.545, 10.126], [3.79, 3.419, 12.274], [7.236, 1.981, 5.892], [2.794, 10.474, 6.556], [9.833, 9.723, 6.304], [7.792, 6.409, 5.454], [7.258, 6.844, 11.562], [2.37, 3.689, 9.89], [3.943, 6.858, 6.664], [9.577, 0.826, 10.122], [7.516, 4.09, 9.077], [9.915, 4.614, 12.87], [2.828, 7.73, 5.851], [3.059, 2.506, 7.679], [2.815, 0.906, 7.909], [5.475, 10.081, 13.472], [1.378, 0.219, 19.184], [7.33, 10.428, 17.537], [4.025, 9.003, 18.814], [4.631, 10.002, 15.99], [0.472, 5.656, 24.116], [2.49, 6.812, 18.863], [7.414, 1.567, 20.407], [8.932, 9.385, 18.447], [2.223, 8.321, 23.011], [7.471, 5.657, 24.116], [9.255, 2.802, 20.803], [6.927, 5.542, 12.429], [7.473, 6.91, 22.532], [2.232, 2.383, 20.921], [9.221, 8.32, 23.014], [0.657, 2.955, 18.915], [7.47, 4.186, 22.728], [5.718, 3.07, 23.018], [0.471, 9.436, 22.728], [9.22, 4.509, 24.543], [7.473, 0.405, 24.122], [7.469, 1.659, 22.54], [4.402, 6.888, 16.945], [0.472, 0.404, 24.122], [5.726, 9.758, 24.543], [2.221, 4.507, 24.546], [9.12, 4.055, 19.045], [9.883, 0.523, 17.237], [7.474, 9.438, 22.725], [0.164, 8.344, 18.794], [7.363, 7.004, 20.416], [9.525, 3.49, 16.825], [5.716, 1.702, 24.494], [5.831, 1.81, 16.811], [2.22, 6.95, 24.484], [0.625, 7.014, 20.424], [5.721, 6.952, 24.486], [3.97, 5.657, 24.114], [4.153, 2.084, 20.218], [3.968, 4.184, 22.726], [9.219, 9.756, 24.546], [9.223, 1.7, 24.494], [6.215, 6.187, 17.442], [3.697, 3.611, 19.036], [2.096, 4.746, 19.062], [2.219, 1.697, 24.497], [5.289, 10.45, 17.774], [5.719, 4.511, 24.54], [0.472, 1.499, 20.374], [5.83, 2.916, 20.925], [1.457, 7.716, 16.535], [2.219, 3.067, 23.021], [0.471, 6.909, 22.531], [3.972, 6.91, 22.531], [2.224, 9.755, 24.541], [1.065, 1.912, 15.4], [9.224, 6.95, 24.488], [5.761, 8.234, 20.966], [2.183, 8.274, 20.881], [0.471, 1.657, 22.539], [8.992, 0.265, 19.992], [8.958, 6.65, 14.829], [9.219, 3.069, 23.02], [4.051, 7.47, 20.191], [3.968, 1.658, 22.539], [5.724, 8.321, 23.012], [5.665, 4.418, 16.734], [3.974, 0.404, 24.121], [3.976, 9.437, 22.728], [8.018, 5.186, 20.136], [2.012, 8.9, 18.2], [0.471, 4.184, 22.729], [0.049, 5.569, 18.92], [1.82, 5.41, 20.861], [10.351, 6.67, 13.036], [10.283, 5.707, 16.548], [7.826, 8.967, 14.065], [9.149, 8.684, 16.334], [0.147, 10.187, 15.221], [0.874, 2.388, 12.536], [1.893, 10.25, 16.65], [3.608, 2.816, 15.687], [3.043, 6.595, 15.452], [8.171, 1.803, 16.563], [3.676, 1.192, 18.291], [9.22, 7.84, 20.894], [5.515, 6.268, 19.383], [7.559, 7.955, 18.662], [5.736, 0.655, 19.76], [3.76, 5.673, 10.843], [6.723, 7.455, 15.968], [8.365, 5.602, 17.446], [1.696, 4.734, 16.983], [2.556, 2.316, 13.679], [5.533, 4.39, 13.203], [4.129, 5.383, 14.287], [2.025, 1.904, 17.178], [7.784, 2.542, 18.642]]}, "structure_after_r2SCAN": {"cell_angstrom": [10.5, 10.5, 30.0], "elements": "O O O Si O Si O Si O O O Si Si O Si O Si O O Si O O O Si Si O O O Si Si O Si O Si O Si O Si O Si O O Si O Si O O O O Si O O O O O O O O O O Si O Si O Si O O O O O Si O O O O O Hf O Hf Hf Hf Hf O O O O Hf O O Hf O O Hf O O Hf O O Hf O O O Hf O O O O Hf O Hf Hf O O O Hf O Hf O Hf O Hf O O Hf O O O O O O O O O O Hf Hf O Hf O Hf O O Hf O O O Pa Pa O O Pa O O O Pa Pa O O O O O O O O O In In O Pa O", "tags": "00010110010111000001011011011100011010101001101101001010110000110101000111112111221121212222221222112111212122122211121211122221211211212212211211111111111111111111111111", "positions_angstrom": [[5.747, 2.725, 7.798], [1.735, 3.892, 5.829], [0.318, 4.396, 7.975], [6.325, 3.022, 9.27], [6.294, 5.914, 7.658], [3.687, 4.147, 10.746], [10.37, 4.135, 10.466], [0.259, 4.372, 6.348], [9.318, 0.576, 5.567], [0.825, 6.293, 14.726], [5.131, 6.697, 5.562], [8.0, 8.371, 15.35], [0.997, 4.606, 9.437], [3.605, 8.716, 14.319], [8.843, 1.992, 6.227], [10.344, 5.91, 5.945], [7.461, 5.685, 8.76], [9.013, 8.357, 6.207], [1.593, 8.544, 7.931], [6.795, 9.75, 12.787], [6.5, 4.325, 5.607], [7.737, 0.268, 11.966], [8.79, 7.518, 11.618], [5.953, 2.95, 6.208], [2.469, 6.828, 10.712], [6.392, 8.498, 11.821], [3.918, 0.04, 8.794], [2.972, 0.723, 14.007], [10.122, 3.615, 12.001], [3.266, 8.858, 8.726], [9.634, 3.344, 5.738], [9.035, 6.769, 6.409], [1.346, 0.962, 8.6], [8.298, 1.421, 10.992], [1.658, 7.035, 12.08], [6.416, 5.857, 6.028], [0.194, 9.124, 13.845], [2.049, 9.017, 6.449], [7.017, 1.791, 10.041], [10.226, 0.905, 8.63], [6.997, 6.558, 10.016], [4.352, 7.884, 7.9], [3.193, 3.701, 6.557], [1.449, 6.162, 9.622], [5.217, 3.493, 15.995], [0.735, 9.336, 5.591], [3.047, 8.262, 10.198], [6.032, 3.435, 14.589], [9.304, 1.963, 7.796], [4.185, 10.227, 14.421], [8.743, 6.346, 7.982], [9.842, 10.011, 7.904], [8.783, 2.678, 11.894], [4.4, 3.028, 5.644], [8.988, 1.284, 14.898], [3.531, 5.275, 7.038], [5.08, 3.654, 10.092], [3.817, 3.585, 12.29], [7.236, 1.981, 5.892], [2.794, 10.474, 6.556], [9.833, 9.723, 6.304], [7.792, 6.409, 5.454], [7.204, 7.12, 11.507], [2.364, 3.778, 9.892], [3.943, 6.858, 6.664], [9.604, 0.932, 10.132], [7.516, 4.09, 9.077], [9.786, 4.986, 12.816], [2.828, 7.73, 5.851], [3.059, 2.506, 7.679], [2.815, 0.906, 7.909], [5.467, 10.424, 13.404], [1.396, 0.827, 19.166], [7.399, 10.976, 17.537], [4.05, 9.485, 18.788], [4.701, 10.447, 15.961], [0.45, 6.247, 24.104], [2.446, 7.382, 18.844], [7.389, 2.112, 20.402], [8.934, 9.926, 18.502], [2.201, 8.912, 22.999], [7.449, 6.248, 24.104], [9.235, 3.382, 20.807], [6.836, 5.984, 12.573], [7.45, 7.5, 22.52], [2.223, 2.951, 20.913], [9.199, 8.911, 23.002], [0.645, 3.501, 18.907], [7.448, 4.776, 22.716], [5.696, 3.66, 23.006], [0.448, 10.027, 22.716], [9.198, 5.1, 24.531], [7.451, 0.996, 24.11], [7.447, 2.25, 22.528], [4.293, 7.187, 16.89], [0.449, 0.995, 24.11], [5.704, 10.349, 24.531], [2.199, 5.098, 24.533], [9.05, 4.612, 19.071], [9.915, 1.022, 17.238], [7.452, 10.029, 22.712], [0.172, 8.891, 18.784], [7.336, 7.573, 20.419], [9.497, 4.07, 16.832], [5.694, 2.292, 24.482], [5.894, 2.266, 16.839], [2.197, 7.54, 24.471], [0.617, 7.58, 20.425], [5.699, 7.543, 24.473], [3.948, 6.248, 24.102], [4.132, 2.601, 20.179], [3.946, 4.775, 22.713], [9.197, 10.347, 24.534], [9.201, 2.29, 24.482], [6.12, 6.624, 17.464], [3.589, 4.066, 18.931], [2.062, 5.301, 19.035], [2.196, 2.288, 24.484], [5.332, 10.919, 17.761], [5.696, 5.102, 24.528], [0.45, 2.082, 20.385], [5.792, 3.459, 20.879], [1.409, 8.262, 16.485], [2.197, 3.658, 23.008], [0.449, 7.5, 22.518], [3.949, 7.5, 22.518], [2.202, 10.346, 24.529], [1.094, 2.295, 15.447], [9.202, 7.541, 24.476], [5.723, 8.784, 20.956], [2.161, 8.865, 20.858], [0.449, 2.248, 22.526], [9.003, 0.833, 20.018], [8.86, 7.025, 14.894], [9.197, 3.66, 23.007], [4.022, 7.978, 20.231], [3.946, 2.249, 22.526], [5.702, 8.912, 22.999], [5.685, 4.833, 16.777], [3.951, 0.995, 24.109], [3.954, 10.028, 22.715], [7.958, 5.738, 20.17], [2.037, 9.401, 18.209], [0.449, 4.775, 22.716], [0.016, 6.108, 18.961], [1.915, 6.018, 20.848], [10.226, 7.032, 13.029], [10.195, 6.304, 16.626], [7.748, 9.217, 14.008], [9.122, 9.099, 16.335], [0.194, 10.544, 15.257], [0.876, 2.843, 12.622], [1.927, 10.748, 16.681], [3.602, 3.199, 15.793], [2.925, 7.018, 15.398], [8.232, 2.3, 16.551], [3.718, 1.643, 18.28], [9.198, 8.421, 20.862], [5.47, 6.786, 19.4], [7.505, 8.571, 18.702], [5.753, 1.17, 19.757], [3.724, 5.783, 10.898], [6.661, 7.954, 16.067], [8.288, 6.126, 17.535], [1.645, 5.389, 16.972], [2.543, 2.701, 13.779], [5.394, 4.794, 13.204], [3.882, 5.648, 14.274], [1.99, 2.344, 17.279], [7.811, 3.052, 18.617]]}, "run_times": ["melt and quench of 2 cells with the learned potential PET-MAD, 64 runs (170 atoms): 4,447 to 6,312 s each on 4 vCPUs (AMD EPYC).", "r²SCAN relaxation, 128 runs (170 atoms): 335 to 3,341 s each on 16 vCPUs (AMD EPYC, Intel Xeon).", "HSE06 single point, 4 runs (170 atoms): 583 to 734 s each on 16 vCPUs (AMD EPYC)."]}